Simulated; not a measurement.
{"step": "CH2OH* → HCHO* + H*", "face": "Al₃Ti(110)", "about": "Part of a network of reactions for the thermal atomic layer deposition of Al3Ti on itself. The slab was cut from the crystal at rev-vdW-DF2's lattice (a = 3.833, c = 8.610 Å), and is 8.1 Å thick, with its lowest 57% of atoms held and Al outermost. In rev-vdW-DF2 it had the lowest surface energy of 23 endings of 9 low-index faces that aren't polar, each in its smallest cell, at chemical potentials midway between those of the film's equilibria with its two neighbouring solids. In rev-vdW-DF2's tests of this slab with Cl, CO and an adatom, a finer k-mesh than the energies' moved an energy of adsorption by up to 0.03 eV (1.9%), a wider cell (where the site was the same) by 0.007 eV (0.5%), and more held layers by 0.07 eV (4.5%), where the percentages are of those energies' mean size.", "method": "Plane-wave PAW DFT in our DFT code. rev-vdW-DF2 made the structures and vibrations, from starts that learned potentials proposed, and r²SCAN+rVV10, optB88-vdW and RPBE are single points on those structures. optB88-vdW is close kin to rev-vdW-DF2, so their agreement shows little, and RPBE has no dispersion, so it binds large fragments too weakly. A star marks what is adsorbed. Each fragment is alone in its cell on a clean face, where a film that grows is crowded and rough. Energies are electronic, with no zero-point energy unless they say so. The slab is Al66Ti18, with its lowest 48 atoms held, in a cell of 1.40 nm² by 25 Å, with a dipole correction. Its k-mesh is 2×2 shifted for structures and 3×3 shifted for energies, which are extrapolated from a Gaussian smearing of 0.2 eV. Each energy had a search for lower electronic states. rev-vdW-DF2's also tested for a magnet, and the other methods have spin only where it found one. Wavenumbers are with the slab held still, so by the reduced mass the stretch of a bond to one of its atoms is too low, by up to about half where that atom is much the lighter. Reactants and products are each at their lowest found, and apart, from runs that aren't among those timed here. Atoms count as bonded within 1.22 times the sum of their covalent radii plus 0.1 Å, and hollows of different stacking aren't told apart.", "search": "The learned potential PET-MAD began 18 scans and 40 guesses with the bonds half made, and refined the lowest, which it also tried at 24 other places. Another learned potential climbed from 32 copies of the lowest tops. DFT tried 3 of the lowest paths, and a lower one may exist. Moves between sites and conformers are taken to be faster than the step. One calculator jumped between all these structures, which is the likely cause of any warning on its trajectory's energy.", "known_errors": ["Against 15 barriers of small molecules on Ru, Rh, Ir and NiAl, derived from measurements (three are those of functionals that match molecular beams, one of them RPBE), the mean absolute error was 0.41 eV (46% of the mean size) in rev-vdW-DF2, 0.50 (55%) in r²SCAN+rVV10, 0.35 (39%) in optB88-vdW and 0.16 (18%) in RPBE. On average rev-vdW-DF2 put the 7 from the gas 0.56 eV (77%) too low, the 5 splittings on the surface 0.29 eV (31%) too low and the 3 recombinations 0.28 eV (22%) too high. In rev-vdW-DF2, 29 differences between them of over 0.2 eV (0.87 on average) were 58% off, and 86% had the right sign. So rev-vdW-DF2 missed our pass mark (0.2 eV and 25%, with differences under 50% off and 85% right in sign). RPBE met it. Trends between faces are barely tested. No measured case had a halogen, a precursor or a large ligand, or was on Mo or a silicide.", "A random 162 steps were searched again on PET-MAD alone, about three times as hard and from another seed. In rev-vdW-DF2 its top was over 0.1 eV lower (about 14% of a typical barrier) in 24, and that much higher in 11. Only 10 of the lower ones were converged saddles that lead to the products, and those were at most 0.5 eV lower.", "As a test of the program alone, VASP made r²SCAN+rVV10 single points on the same structures for 1099 steps of smaller fragments without spin. Its barriers differed from our DFT code's by a mean 0.004 eV (0.6% of their mean size), and by at most 0.03."], "outcome": "The top is a saddle that was converged on DFT's forces, with a negative curvature along its mode. DFT relaxations from its two sides gave the structures before and after it. Those could stop at 0.05 eV/Å, so either may be a shelf and no true minimum.", "top_above_the_reactants_eV": {"rev-vdW-DF2": 0.62, "r²SCAN+rVV10": 0.71, "optB88-vdW": 0.63, "RPBE": 0.89, "range": "0.27 eV, 38% of their mean size (0.09 eV without RPBE)"}, "reaction_energy_eV": {"rev-vdW-DF2": -0.39, "r²SCAN+rVV10": -0.32, "optB88-vdW": -0.46, "RPBE": 0.0, "range": "0.46 eV, 157% of their mean size (0.14 eV without RPBE)", "signs": "too near zero to tell"}, "rates": {"about": "By transition-state theory, at kT/h over the highest in free energy of the top and the two sides, with no tunnelling, diffusion or count of equivalent paths. Where two fragments meet, a constant is per site, and is to be multiplied by both coverages. The adsorbate's atoms vibrate harmonically on a rigid slab, with imaginary modes and those under 50 cm⁻¹ raised to that, which understates the entropy of what is loosely bound.", "°C": [200, 300, 400], "forward": {"rev-vdW-DF2_zero_point_change_to_the_top_eV": -0.19, "rev-vdW-DF2_prefactor_over_the_top_at_300_°C_per_s": "2.5e+12", "log10_rate_constant_per_s": {"rev-vdW-DF2": [7.8, 8.7, 9.2], "r²SCAN+rVV10": [6.9, 7.9, 8.6], "optB88-vdW": [7.7, 8.5, 9.1], "RPBE": [5.0, 6.3, 7.3], "range": [2.8, 2.4, 1.9], "range_without_RPBE": [0.9, 0.8, 0.6]}}, "backward": {"rev-vdW-DF2_zero_point_change_to_the_top_eV": -0.07, "rev-vdW-DF2_prefactor_over_the_top_at_300_°C_per_s": "1.4e+13", "log10_rate_constant_per_s": {"rev-vdW-DF2": [3.0, 4.9, 6.2], "r²SCAN+rVV10": [2.9, 4.8, 6.1], "optB88-vdW": [2.1, 4.1, 5.5], "RPBE": [4.3, 5.9, 7.1], "range": [2.2, 1.8, 1.6], "range_without_RPBE": [0.9, 0.8, 0.7]}}}, "in_rev-vdW-DF2": {"apart": {"CH2OH*": "C to 1 Al; O to 1 Al", "HCHO*": "C to 1 Al; O to 1 Al and 1 Ti", "H*": "H to 2 Al and 1 Ti"}, "along_the_path": {"before": {"eV_against_the_top_on_the_structures_mesh": -0.61, "parting_O4–H5_Å": 0.98, "bonded": "C to 1 Al; O to 1 Al"}, "top": {"eV_against_the_top_on_the_structures_mesh": 0.0, "parting_O4–H5_Å": 1.28, "bonded": "C to 1 Al; O to 1 Al; H to 1 Ti"}, "after": {"eV_against_the_top_on_the_structures_mesh": -0.99, "parting_O4–H5_Å": 2.24, "bonded": "C to 1 Al; O to 1 Al and 1 Ti; H to 2 Al and 1 Ti"}}, "at_the_top": {"bonds_to_the_slab_Å": {"C1–Al(s)": [2.02], "O4–Al(s)": [1.86], "H5–Ti(s)": [2.13]}, "own_bonds_Å": {"C1–H2": 1.1, "C1–H3": 1.1, "C1–O4": 1.49}, "bader_charge_e": "not given, as its basins were doubtful", "work_function_eV": {"clean": 4.3, "with_it": 4.16}, "d_band_centre_of_the_bonded_atoms_when_clean_eV": 1.23, "largest_move_of_a_slab_atom_Å": 0.36, "wavenumbers_cm-1": "1219i 136 201 242 413 477 601 697 835 981 1164 1168 1392 2914 2973", "structure_Å": "C1 0.00 0.00 1.71; H2 -0.56 0.91 1.99; H3 0.30 -0.53 2.62; O4 1.25 0.46 1.04; H5 1.43 1.69 0.72; Al(s) -0.93 -0.98 0.20; Al(s) 2.12 -0.80 -0.02; Ti(s) 0.68 1.41 -1.25"}}, "run_times": ["a search for a fragment's poses with the learned potential PET-MAD (89 atoms): 190 s on 16 vCPUs (AMD EPYC).", "a search for a step's saddles with the learned potential PET-MAD (89 atoms): 871 s on 16 vCPUs (AMD EPYC).", "rev-vdW-DF2 search for a saddle and its ends in our DFT code, with the learned potential PET-MAD choosing the steps (89 atoms): 1,561 s on 16 vCPUs (Intel Xeon).", "rev-vdW-DF2 relaxation of a slab in our DFT code (84 atoms): 22 s on 16 vCPUs (AMD EPYC).", "rev-vdW-DF2 single point on a slab in our DFT code, with a search for lower electronic states, 3 runs (84 to 89 atoms): 16 to 274 s each on 16 vCPUs (AMD EPYC, Intel Xeon).", "r²SCAN+rVV10 single point on a slab in our DFT code, with a search for lower electronic states, 2 runs (84 to 89 atoms): 87 to 166 s each on 16 vCPUs (AMD EPYC).", "optB88-vdW single point on a slab in our DFT code, with a search for lower electronic states, 2 runs (84 to 89 atoms): 23 to 40 s each on 16 vCPUs (AMD EPYC).", "RPBE single point on a slab in our DFT code, with a search for lower electronic states, 2 runs (84 to 89 atoms): 21 to 42 s each on 16 vCPUs (AMD EPYC, Intel Xeon).", "searches for saddles and their ends with a learned potential, and not DFT (89 atoms): 17 s on one shared H100.", "rev-vdW-DF2 force constants of an adsorbate by finite differences in our DFT code (89 atoms): 446 s on 16 vCPUs (Intel Xeon)."]}